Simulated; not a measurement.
{"formula": "CaV(PO4)2", "space_group": "C2/m", "property": "a calculation that gave no result", "of": {"calculation": "magnetocrystalline anisotropy", "settings": {"functional": "r2SCAN", "self-consistent": false}}, "method": {"name": "magnetocrystalline anisotropy, for the crystal as relaxed in r²SCAN+U (U = 1 eV on V)", "program": "dft"}, "notes": ["The remaining notes are on the crystal's structure and ground state.", "r²SCAN+U can choose the wrong magnetic order, or give one to a crystal that really has none.", "A U can give moments to a compound with one d electron that really has none, as it does the metal SrVO₃, and VO₂, whose ions really pair."], "structure": {"cell": {"a": 7.852, "b": 5.22, "c": 7, "beta": 92.86}, "sites": [["Ca", "2a", 0, 0, 0], ["V", "2c", 0, 0, 0.5], ["P", "4i", 0.3641, 0, 0.7261], ["O", "4i", 0.2298, 0, 0.5554], ["O", "4i", 0.2889, 0, 0.9186], ["O", "8j", 0.0266, 0.2554, 0.2953]], "relaxed_in": "r²SCAN+U (U = 1 eV on V)", "starting_structure": "a calculated one from the Open Quantum Materials Database"}, "ground_state": {"method": "r²SCAN+U", "program": "dft", "energy_above_hull_meV_per_atom": 0, "magnetic_order": "antiferromagnetic"}, "notes_on_the_results": {"notes": ["The anisotropy is not settled, since second variation couldn't be solved, and self-consistent runs alone aren't made for an order of so low a symmetry. The finest k-mesh has 45 points, with a smearing of 0.05 eV."]}, "run_times": {"this_calculation": ["r²SCAN single point with force-theorem magnetic anisotropy, stopped by an error (24 atoms, 45 k-points, spin-polarised): 39 s on 16 vCPUs (AMD EPYC).", "r²SCAN single point (24 atoms, 45 k-points, spin-polarised): 11 s on 16 vCPUs (AMD EPYC).", "pymatgen, Ewald sums of magnetic dipoles: 2 s on 4 vCPUs (AMD EPYC).", "Together these used 13 vCPU-minutes."]}}